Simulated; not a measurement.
{"formula": "Zr3Ru3Ge2Si", "space_group": "P-62m", "property": "surface energy and work function", "of": {"face": "(0 0 0 1)", "terminations": ["Zr3Si, with Ru3Ge2 at 1.84 Å beneath it as cut", "Ru3Ge2, with Zr3Si at 1.84 Å beneath it as cut"]}, "method": {"name": "r²SCAN on a slab", "program": "dft", "known_error": "In our r²SCAN tests, work functions were 0.2 eV too low on average and up to 0.7 (37 faces of 16 crystals), and five elements' mean surface energies within 21% of measurement; compounds' are untested."}, "notes": ["The surface stress is rough: in our test on one face of a metal, it went from 0.8 to 1.9 N/m with the mesh and the thickness.", "The cut breaks 22.7 Zr–Ru (3.01 to 3.04 Å), 15.1 Zr–Ge (2.75 Å) and 7.6 Ru–Si (2.46 Å) bonds per nm², for the two new faces together.", "The slab's two sides differ, so its energy and stress are their means, and any pair of numbers is in the order of the terminations.", "The slab is bare and stoichiometric. A learned potential (PET-OMat) chose its cut and starting positions, from which r²SCAN relaxed it, with its middle held. A reconstruction may have been missed, and no other thickness was tried."], "structure": {"cell": {"a": 6.771, "c": 3.684}, "sites": [["Zr", "3f", 0.4094, 0, 0], ["Ru", "3g", 0.7601, 0, 0.5], ["Ge", "2d", "1/3", "2/3", 0.5], ["Si", "1a", 0, 0, 0]], "relaxed_in": "r²SCAN", "starting_structure": "a guess, made by putting other elements into another crystal's structure, and relaxing or resizing it with learned potentials", "slab": {"atoms": 27, "thickness_A": 11.1, "surface_cell": {"a": 6.77, "b": 6.77, "gamma": 120.0}}}, "values": {"mean_surface_energy_J_per_m2": 2.55, "work_function_eV": [3.83, 4.8], "mean_tensile_surface_stress_averaged_over_directions_N_per_m": 1.7, "outer_atoms_move_out_from_slab_middle_A": [{"Zr": -0.07, "Si": 0.11}, {"Ru": -0.37, "Ge": 0.24}]}, "ground_state": {"method": "r²SCAN", "program": "dft", "energy_above_hull_meV_per_atom": 0, "magnetic_order": "none"}, "run_times": {"this_property": ["The learned potential PET-OMat, first guess at the structure, which DFT may not use (9 atoms): 7 s on 4 vCPUs (AMD EPYC).", "The learned potential PET-OMat, screening and relaxations of candidate slabs, 3 runs (at most 112 atoms): from 23 s (1 face) to 5.0 min (10 faces) on 16 vCPUs (AMD EPYC), summing to 7.0 min.", "r²SCAN relaxation in a fixed cell, 3 runs (cell with vacuum): from 57 s (27 atoms, 36 k-points, 6 steps) to 91 s (45 atoms, 25 k-points, 7 steps) on 16 vCPUs (Intel Xeon), summing to 3.8 min.", "r²SCAN single point, 3 runs (cell with vacuum): from 9 s (27 atoms, 64 k-points) to 2.1 min (45 atoms, 64 k-points) on 16 vCPUs, summing to 3.5 min.", "r²SCAN single point, 3 runs (9 atoms): from 37 s (1,152 k-points) to 2.6 min (1,664 k-points) on 4 vCPUs (Intel Xeon), summing to 5.6 min.", "Together these used 4.2 vCPU-hours.", "These runs were for 3 cuts of its faces together."]}}